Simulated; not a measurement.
{"formula": "Ba2YAlO5", "space_group": "P2_1/c", "property": "refractive index and optical absorption", "method": {"name": "r²SCAN by independent particles, moved to HSE06's gap, without excitons, local fields, phonons or spin–orbit coupling", "program": "dft", "known_error": "In our tests on 54 crystals with direct gaps over 1.2 eV, it missed the refractive index measured below the gap by 3% on average, while Abbe numbers were about a quarter too high, and absorption near the edge was often only half the measured."}, "notes": ["The remaining notes are on the crystal's structure and ground state.", "The gap in r²SCAN is typically 20 to 30% too narrow, by our tests."], "structure": {"cell": {"a": 7.654, "b": 6.026, "c": 14.532, "beta": 120.25}, "sites": [["Ba", "4e", 0.1195, 0.2461, 0.1231], ["Ba", "4e", 0.3658, 0.7443, 0.3496], ["Y", "4e", 0.1397, 0.2494, 0.874], ["Al", "4e", 0.3365, 0.74, 0.082], ["O", "4e", 0.0185, 0.534, 0.7669], ["O", "4e", 0.172, 0.739, 0.6341], ["O", "4e", 0.2595, 0.5442, 0.4858], ["O", "4e", 0.2823, 0.0202, 0.516], ["O", "4e", 0.4008, 0.2398, 0.8292]], "relaxed_in": "r²SCAN", "starting_structure": "a guess, made by putting other elements into another crystal's structure, and relaxing or resizing it with learned potentials"}, "values": {"refractive_index_at_long_wavelengths": 1.87, "electronic_permittivity": 3.48, "refractive_index_at_589_nm": 1.89, "refractive_index_at_589_nm_by_polarisation": {"at 9° from a": 1.88, "along b": 1.89, "nearly perpendicular to the ab plane": 1.91}, "birefringence_at_long_wavelengths": 0.024, "birefringence_at_589_nm": 0.025, "abbe_number": 43, "onset_of_direct_absorption_at_1_per_μm_eV": 5.6, "onset_above_band_gap_eV": 0.23, "onset_of_direct_absorption_at_10_per_μm_eV": 6.25, "direct_absorption_at_589_nm_per_μm": 0, "efficiency_of_an_ideal_solar_cell_0.5_μm_thick_by_direct_absorption_percent": 0.0}, "ground_state": {"method": "r²SCAN", "program": "dft", "energy_above_hull_meV_per_atom": 0, "magnetic_order": "none"}, "notes_on_the_results": {"notes": ["Every transition is moved up by 0.89 eV, which makes the least direct gap 5.38 eV, as in HSE06. That is also its band gap, to within 0.02 eV.", "The transition across r²SCAN's least direct gap, at Γ, is weak: its Kane energy 2|p|²/m is 0.33 eV, as a mean over polarisations. The first transition at that point whose mean Kane energy is 1 eV or more lies 0.76 eV higher.", "Some polarisation reaches 1 per μm at 5.53 eV, and at 5.87 eV all of them do, a spread of 0.34 eV. The first polarisation lies at 28° from a and the last along b, 90° apart.", "Up to 12 eV, the mean ε₂, smoothed, has a peak of 5.1 at 8.6 eV.", "The onsets share the error of HSE06's gap. In our tests on crystals other than halides to which it gave 4 to 6 eV, HSE06 missed 14 measured band gaps by 0.4 eV on average, nearly always too narrow, and 28 edges of absorption by as much, either way."]}, "run_times": {"this_property": ["HSE06 single point with band energies (36 atoms, 12 k-points, bands at 7 k-points): 69 s on 16 vCPUs (AMD EPYC).", "r²SCAN single point with independent-particle optics, 2 runs (36 atoms, 36 k-points): 23 s (1 k-point for the optics, 126 empty bands) and 11 min (178 empty bands) on 16 vCPUs (AMD EPYC).", "Together these used 3.3 vCPU-hours."]}}